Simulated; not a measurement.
{"formula": "K2TlF5", "space_group": "Pnma", "property": "relaxed structure and formation energy", "method": {"name": "r²SCAN", "program": "our DFT code", "known_error": "On oxides and halides in our tests, it missed measured formation enthalpies by 0.07 eV per atom and volumes by 1% on average. Its competing phases and elements may have used any of our builds. Put on one zero, their energies agreed within 0.13 meV per atom in nine of ten, but about one magnetic run in fifty ended in another state."}, "notes": ["A learned potential took the relaxation's first steps, and DFT finished it. No distortion of lower symmetry was looked for, except any that an order of spins or orbitals brings, so the crystal may be unstable against one.", "The values with spin–orbit coupling rest on a further run, with no atom moved. All the others leave it out. In our tests on six compounds, our DFT code and VASP differed by 0.01 eV per atom on average in the coupling's effect on the formation energy.", "The hull is built from a list of measured and predicted phases of these elements, in the same method. Most of those were relaxed by a learned potential and then loosely by DFT, which in a few left the potential's cell as it was.", "Without spin–orbit coupling, which lowers free atoms of Tl, Pb, Bi and Po, the cohesive energy is too high.", "A label such as F1 counts that element's sites, in the structure's order.", "The formation energy is relative to bcc K, hcp Tl and F₂ molecules.", "The gap of a halide in r²SCAN is typically 25 to 35% too narrow, by our tests."], "structure": {"cell": {"a": 10.594, "b": 7.273, "c": 6.536}, "sites": [["K", "8d", 0.1696, 0.0047, 0.0463], ["Tl", "4c", 0.0028, 0.25, 0.5648], ["F", "4c", 0.0117, 0.25, 0.8987], ["F", "4c", 0.1698, 0.25, 0.3788], ["F", "4c", 0.305, 0.25, 0.843], ["F", "8d", 0.0747, 0.5389, 0.6581]], "relaxed_in": "r²SCAN", "before_relaxation": {"source": "a calculated one from the Alexandria database", "space_group": "Pnma", "cell": {"a": 10.849, "b": 7.401, "c": 6.678}, "sites": [["K", "8d", 0.1701, 0.0037, 0.0431], ["Tl", "4c", 0.0021, 0.25, 0.5617], ["F", "4c", 0.013, 0.25, 0.895], ["F", "4c", 0.1687, 0.25, 0.3789], ["F", "4c", 0.3069, 0.25, 0.8431], ["F", "8d", 0.0753, 0.5381, 0.657]]}}, "values": {"formation_energy_eV_per_atom": -2.596, "energy_above_hull_meV_per_atom": 0, "cohesive_energy_eV_per_atom": 3.62, "band_gap_eV": 3.9, "gap_is_direct": true, "least_direct_gap_eV": 3.9, "density_g_per_cm3": 4.98, "volume_Å3_per_atom": 15.74, "magnetic_order": "none", "formation_energy_with_spin_orbit_eV_per_atom": -2.58, "band_gap_with_spin_orbit_eV": 3.89, "least_direct_gap_with_spin_orbit_eV": 3.89, "dimensions_of_bonding": 3, "is_polar": false, "nearest_neighbours_Å": {"Tl–F": 2.15, "K–F": 2.63}, "neighbours": {"K": "9 F (8 at 2.63 to 2.82 and 1 at 3.24 Å)", "Tl": "7 F at 2.15 to 2.32 Å", "F1": "1 Tl at 2.18 Å and 4 K (2 at 2.63 and 2 at 2.69 Å)", "F2": "1 Tl at 2.15 Å and 4 K (2 at 2.74 and 2 at 2.81 Å)", "F3": "1 Tl at 2.18 Å and 4 K (2 at 2.65 and 2 at 2.69 Å)", "F4": "2 Tl at 2.27 and 2.32 Å (109° apart) and 3 K (1 at 2.75, 1 at 2.82 and 1 at 3.24 Å)"}, "shortest_distances_of_other_pairs_Å": {"K–K": 3.57, "K–Tl": 3.64, "Tl–Tl": 3.73}, "lowest_mixture_of_other_formulas": [{"formula": "K3TlF6", "space_group": "P2_1/c", "share_of_atoms": 0.625, "formation_energy_eV_per_atom": -2.662, "structure_is_from": "OQMD"}, {"formula": "KTlF4", "space_group": "P3_1", "share_of_atoms": 0.375, "formation_energy_eV_per_atom": -2.416, "structure_is_from": "the Materials Project"}], "energy_above_that_mixture_meV_per_atom": -26}, "notes_on_the_results": {"notes": ["Through its 7 F, Tl shares edges with 2 Tl. That count leaves out K.", "Learned potentials relaxed some other structures of this formula and put them higher, and DFT didn't calculate them. The nearest is in space group P4/mmm, and is estimated to lie about 145 meV per atom higher.", "The relaxed crystal is itself among the listed phases, one from Alexandria.", "No moments survive from a start with parallel spins.", "The band gap is direct, at Γ."]}, "run_times": {"relaxation_and_ground_state": ["The learned potential PET-MAD, first guess at the structure, which DFT may not use (32 atoms): 16 s on 4 vCPUs (AMD EPYC).", "Our DFT code, r²SCAN single point, 2 runs (32 atoms): 23 s (18 k-points) and 43 s (24 k-points, spin-polarised) on 4 vCPUs (Intel Xeon).", "Our DFT code, r²SCAN single point (32 atoms, 90 k-points): 21 s on 16 vCPUs (Intel Xeon).", "Our DFT code, r²SCAN relaxation (32 atoms, 24 k-points, 5 steps): 9 s on 16 vCPUs (AMD EPYC).", "Our DFT code, r²SCAN single point with band energies, 2 runs (32 atoms, 24 k-points): 16 s (bands at 23 k-points) and 29 s (bands at 44 k-points) on 16 vCPUs (Intel Xeon).", "Our DFT code, r²SCAN+SOC single point with band energies, 2 runs (32 atoms, 18 k-points, bands at 13 k-points): 32 to 45 s each on 16 vCPUs (Intel Xeon).", "Together these used 46 vCPU-minutes."]}}